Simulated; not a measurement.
{"formula": "TaRuIrPt", "space_group": "Pmmm", "property": "relaxed structure and formation energy", "method": {"name": "r²SCAN", "program": "dft", "known_error": "On alloys and other crystals with few anions or none in our tests, it missed measured formation enthalpies by 0.05 eV per atom and volumes by 1.5% on average. Its competing phases and elements may have used any of our builds. Put on one zero, their energies agreed within 0.13 meV per atom in nine of ten, but about one magnetic run in fifty ended in another state."}, "notes": ["A learned potential took the relaxation's first steps, and DFT finished it. No distortion of lower symmetry was looked for, except any that an order of spins or orbitals brings, so the crystal may be unstable against one.", "The values with spin–orbit coupling rest on a further run, with no atom moved. All the others leave it out.", "The hull is built from a list of measured and predicted phases of these elements, in the same method. Most of those were relaxed by a learned potential and then loosely by DFT, which in a few left the potential's cell as it was.", "In our tests the cohesive energies of 22 transition metals missed by 0.4 eV per atom on average, and a compound carries its elements' errors in proportion.", "The states at the Fermi level are averaged over about 0.1 eV.", "The formation energy is relative to bcc Ta, hcp Ru, fcc Ir and fcc Pt.", "Our list of phases has no other structure of this formula, so none was compared."], "structure": {"cell": {"a": 3.826, "b": 3.909, "c": 3.974}, "sites": [["Ta", "1a", 0, 0, 0], ["Ru", "1f", 0.5, 0.5, 0], ["Ir", "1d", 0.5, 0, 0.5], ["Pt", "1g", 0, 0.5, 0.5]], "relaxed_in": "r²SCAN", "before_relaxation": {"source": "a calculated one from the Alexandria database", "space_group": "Pmmm", "cell": {"a": 3.86, "b": 3.933, "c": 4.001}, "sites": [["Ta", "1a", 0, 0, 0], ["Ru", "1f", 0.5, 0.5, 0], ["Ir", "1d", 0.5, 0, 0.5], ["Pt", "1g", 0, 0.5, 0.5]]}}, "values": {"formation_energy_eV_per_atom": -0.647, "energy_above_hull_meV_per_atom": 1, "cohesive_energy_eV_per_atom": 7.41, "band_gap_eV": 0.0, "states_at_fermi_level_per_eV_per_atom": 0.36, "unenhanced_sommerfeld_coefficient_mJ_per_K2_per_mol_of_atoms": 0.85, "density_g_per_cm3": 18.7, "volume_Å3_per_atom": 14.86, "magnetic_order": "none", "formation_energy_with_spin_orbit_eV_per_atom": -0.648, "band_gap_with_spin_orbit_eV": 0.0, "states_at_fermi_level_with_spin_orbit_per_eV_per_atom": 0.36, "dimensions_of_bonding": 3, "is_polar": false, "nearest_neighbours_Å": {"Ir–Pt": 2.73, "Ta–Ru": 2.73}, "neighbours": {"Ta": "4 Ru at 2.73 Å, 4 Ir at 2.76 Å and 4 Pt at 2.79 Å [cuboctahedron]", "Ru": "4 Ta at 2.73 Å, 4 Pt at 2.76 Å and 4 Ir at 2.79 Å [cuboctahedron]", "Ir": "4 Pt at 2.73 Å, 4 Ta at 2.76 Å and 4 Ru at 2.79 Å [cuboctahedron]", "Pt": "4 Ir at 2.73 Å, 4 Ru at 2.76 Å and 4 Ta at 2.79 Å [cuboctahedron]"}, "shortest_distances_of_other_pairs_Å": {"Ta–Ta": 3.83, "Ru–Ru": 3.83, "Ir–Ir": 3.83, "Pt–Pt": 3.83}, "lowest_mixture_of_other_formulas": [{"formula": "Ta2Ru3Pt3", "space_group": "Pmmm", "share_of_atoms": 0.667, "formation_energy_eV_per_atom": -0.596, "structure_is_from": "Alexandria"}, {"formula": "TaIr3", "space_group": "Pm-3m", "share_of_atoms": 0.333, "formation_energy_eV_per_atom": -0.751, "structure_is_from": "the Materials Project"}], "energy_above_that_mixture_meV_per_atom": 1}, "notes_on_the_results": {"notes": ["No lower state came from starting with parallel or opposed spins."]}, "run_times": {"relaxation_and_ground_state": ["The learned potential PET-MAD, first guess at the structure, which DFT may not use (4 atoms): 15 s on 4 vCPUs (AMD EPYC).", "r²SCAN single point, 13 runs: from 6 s (4 atoms, 640 k-points, light settings) to 17 s (8 atoms, 320 k-points, spin-polarised, light settings) on 4 vCPUs (AMD EPYC), summing to 2.2 min.", "r²SCAN relaxation (4 atoms, 640 k-points, 5 steps): 14 s on 4 vCPUs (AMD EPYC).", "r²SCAN relaxation (4 atoms, 3,456 k-points, 5 steps): 16 s on 16 vCPUs (AMD EPYC).", "r²SCAN single point with band energies (4 atoms, 686 k-points, bands at 576 k-points): 15 s on 4 vCPUs (AMD EPYC).", "r²SCAN single point with density of states (4 atoms, 2,304 k-points): 14 s on 4 vCPUs (AMD EPYC).", "r²SCAN+SOC single point with density of states (4 atoms, 2,304 k-points): 20 s on 16 vCPUs (AMD EPYC).", "Together these used 22 vCPU-minutes."]}}